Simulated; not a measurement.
{"formula": "PrAl3Br12", "space_group": "P3_121", "property": "refractive index and optical absorption", "method": {"name": "r²SCAN+rVV10 by independent particles, moved to HSE06's gap, without excitons, local fields, phonons or spin–orbit coupling", "program": "our DFT code", "known_error": "We have no test with 4f electrons held in the core, and in our tests on 54 other crystals with direct gaps over 1.2 eV, it missed the refractive index measured below the gap by 3% on average."}, "notes": ["The onsets rest on HSE06's gap, which is too narrow in such halides, and leave out excitons, which lower a real edge and so take back part of that error. In our tests on five, that gap lay from 1.5 eV under the measured edge of absorption to 0.3 above it.", "The remaining notes are on the crystal's structure and ground state.", "Pr is calculated as trivalent, with its 4f electrons held in the core, so their moment and levels are left out. Its PAW file is pslibrary's, regenerated with an added f projector that was set by agreement with VASP.", "The gap in r²SCAN+rVV10 is usually too narrow, but the 4f levels that are left out, above all Pr's and Tb's, can really lie inside a wide gap, and make the real one narrower still."], "structure": {"cell": {"a": 10.29, "c": 18.38}, "sites": [["Pr", "3a", 0.2744, 0, "1/3"], ["Al", "3b", 0.8938, 0, "5/6"], ["Al", "6c", 0.3114, 0.6807, 0.6086], ["Br", "6c", 0.0309, 0.7829, 0.0637], ["Br", "6c", 0.0755, 0.8744, 0.4709], ["Br", "6c", 0.0793, 0.5065, 0.5526], ["Br", "6c", 0.116, 0.417, 0.9798], ["Br", "6c", 0.2131, 0.4968, 0.2027], ["Br", "6c", 0.2372, 0.6998, 0.3777]], "relaxed_in": "r²SCAN+rVV10", "starting_structure": "a calculated one from the Materials Project"}, "values": {"refractive_index_at_long_wavelengths": 1.76, "electronic_permittivity": 3.11, "refractive_index_at_589_nm": 1.8, "birefringence_at_long_wavelengths": 0.001, "birefringence_at_589_nm": 0.002, "abbe_number": 32, "onset_of_direct_absorption_at_1_per_μm_eV": 4.62, "onset_above_band_gap_eV": 0.0, "onset_of_direct_absorption_at_10_per_μm_eV": 5.58, "direct_absorption_at_589_nm_per_μm": 0, "efficiency_of_an_ideal_solar_cell_0.5_μm_thick_by_direct_absorption_percent": 0.0}, "ground_state": {"method": "r²SCAN+rVV10", "program": "our DFT code", "energy_above_hull_meV_per_atom": 12, "magnetic_order_without_4f_moments": "none"}, "notes_on_the_results": {"notes": ["Every transition is moved up by 0.80 eV, which makes the least direct gap 4.62 eV, as in HSE06. That is also its band gap, to within 0.02 eV.", "The transition across r²SCAN+rVV10's least direct gap, at K, is weak: its Kane energy 2|p|²/m is 0.07 eV, as a mean over polarisations (0.06 across c and 0.09 along c). That is summed over the 3 transitions within about 0.03 eV of the lowest. The first transition at that point whose mean Kane energy is 1 eV or more lies 1.24 eV higher.", "The polarisations' onsets lie close together: their spread, from where one reaches 1 per μm to where all do, is 0.01 eV.", "Up to 12 eV, the mean ε₂, smoothed by 0.1 eV, has 5 peaks, of which the lowest in energy and the most prominent are 0.29 at 4.8 eV, 4.6 at 8.6 eV, 4.9 at 9.7 eV and 4.1 at 10.9 eV.", "Local fields would lower the index and the absorption most for light polarised perpendicular to its chains. The 4f electrons of Pr are held in the core, so every transition from or to them is missing, and the real crystal can absorb light below these onsets."]}, "run_times": {"this_property": ["Our DFT code, HSE06 single point with band energies (48 atoms, 4 k-points, bands at 4 k-points): 7.3 min on 32 vCPUs (AMD EPYC).", "Our DFT code, r²SCAN+rVV10 single point with independent-particle optics (48 atoms, 18 k-points, 456 bands, k·p interpolation between the k-points): 1.8 min on 16 vCPUs (AMD EPYC).", "Our DFT code, r²SCAN+rVV10 single point with independent-particle optics (48 atoms, 18 k-points, 1 k-point for the optics, 147 empty bands): 99 s on 16 vCPUs (AMD EPYC).", "Together these used 4.8 vCPU-hours."]}}